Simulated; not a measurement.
{"title": "SnCl₄(g) → SnCl₃* + Cl*, at two neighbouring atoms of a step's edge (bare Si and bare Si) on otherwise H-covered Si(001)-2×1 with unrebonded SB steps", "sort": "dissociative adsorption", "process": "epitaxy on Si from the vapour, or its doping, pretreatment or contamination", "equation": "SnCl₄(g) → SnCl₃* + Cl*", "surface": "H-covered Si(001)-2×1 with unrebonded SB steps: a strip of the top layer, three dimers long, that repeats every eight surface spacings. The steps cross its dimer rows, and each atom of their edges keeps a dangling bond. Each dangling bond bears H, except at the reacting site. The site is two neighbouring atoms of a step's edge (Si and Si), which are bare. What it costs to uncover a site isn't counted. In the equation, * marks a group on the surface.", "molecules": ["tin tetrachloride"], "series": [{"series": "dissociative adsorption, as the face changes (reaction: SnCl₄(g) → SnCl₃* + Cl*; crystal: Si; cover of the other sites: H)", "what_changes": "the face", "here": "(001)-2×1 with unrebonded SB steps, at two neighbouring atoms of a step's edge (bare Si and bare Si)"}, {"series": "dissociative adsorption, as the reaction changes (crystal: Si; face: (001)-2×1 with unrebonded SB steps; cover of the other sites: H; at two neighbouring atoms of a step's edge (bare Si and bare Si))", "what_changes": "the reaction", "here": "SnCl₄(g) → SnCl₃* + Cl*"}], "method": {"slab": "The slab has 7 atomic layers, and was built at the bulk's r²SCAN+rVV10 lattice constants. Its lowest two layers are held, as is the underside's ending of H. The top's reconstruction and cover were chosen, and weren't tested against others. For this record DFT relaxed all but the 128 held atoms of the slab's 302 (Si₂₀₄H₉₈), in a periodic cell of 15.37 by 30.75 Å at 90° (4.73 nm²) that is 27.5 Å high.", "dft": "Plane-wave PAW DFT in our DFT code, with a cutoff of 510 eV (around which the plane waves fade out), the single k-point (0.25, 0.25), Gaussian smearing of 0.02 eV and a dipole correction. Each gas is one molecule in a box, at the same cutoff. Structures were converged on r²SCAN+rVV10's own forces, to 0.03 eV/Å unless a doubt says otherwise, by our optimiser, in which a learned potential only chooses the next point. Each energy is then a single point with a search for lower electronic states, magnetic ones included. The values in HSE06-D3(BJ), rev-vdW-DF2 and RPBE are such single points on r²SCAN+rVV10's structures, and not those methods' own minima or saddles. RPBE has no dispersion term, so can put a state that dispersion binds, as it does a large adsorbed molecule, far too high.", "search": "Paths were searched with the potential PET-MAD (PET-MAD-S 1.6, learned from r²SCAN without spin), with D3(BJ) added. From 2 choices of reacting atoms it relaxed 80 poses with the bonds half made, tried to climb from 2 of them to saddles, and drove the bonds from 26 other starts, and found 3 paths, repeats included. DFT puts this surface lowest with parallel spins on its two bare atoms, but the potential knows no spin and searched on the closed shell's structure, so a radical's route could have been missed. One of the lowest paths was then tried in DFT. A lower path, or another reaction altogether, may exist. Any barrier between the gas and the path's start wasn't searched for in DFT.", "warnings": "The optimiser's points go through the program's interface for dynamics, which can warn of a trajectory's energy whenever the search jumps to an unrelated structure. A real change of electronic state at a given structure shows against its single point, and is then listed as a doubt."}, "known_errors": ["This sort of step missed our check against measurements. Against 3 measured activation energies of hydrides' and HCl's sticking on Si(001) and Ge(001), with zero-point terms added and the lowest of our mechanisms for each, r²SCAN+rVV10 was off by 0.33 eV on average (98% of their mean size), and too low in each. On the same structures the error was 0.26 eV (77%) in HSE06-D3(BJ), 0.21 eV (62%) in rev-vdW-DF2, 0.19 eV (57%) in RPBE. An apparent activation energy of sticking is only a rough measure of the saddle's energy from the gas.", "In 94 random steps of this kind, a second search with two to four times the tries found a path more than 0.1 eV lower, or one with no barrier, in 6, where barriers averaged 1.0 eV. Six slower ones hadn't ended, and neither search can find a mechanism that wasn't among its routes.", "On our structures, mostly of non-metals, VASP's single points repeated 133 of r²SCAN+rVV10's barriers to 0.008 eV on average (1% of their mean size), and 159 reaction energies to 0.012 eV (1%). A finer k-mesh moved such values by under 0.01 eV on average (under 1%), and by 0.17 eV at most.", "Energies are electronic ones, extrapolated to no smearing, with no zero-point, thermal or entropy terms and no spin–orbit coupling. They hold for this slab and coverage, and the slab's size wasn't varied for this case."], "doubts": ["Some of these results are doubtful; see the notes after them."], "reacting_bonds": {"site_and_mechanism": "SnCl₃ goes to a surface Si atom and Cl to the other", "bonds_to_form": ["Sn303–Si28", "Cl304–Si27"], "bonds_to_break": ["Sn303–Cl304"]}, "outcome": "No saddle was found, and the barrier is unknown. The atoms were dragged into the product's bonding, and fell out of it when they were let go.", "values": [{"quantity": "barrier", "definition": "No saddle was found, in r²SCAN+rVV10. The other methods didn't test that.", "eV": null}, {"quantity": "reaction energy to the lowest product found", "definition": "The same equation's energy, to the lowest product of a separate search over sites and conformers, which a learned potential proposed and DFT relaxed. No path to that product was calculated. This case's series take this value. Its route or site, before it relaxed: SnCl₃ goes to a surface Si atom and Cl to the other. In it Si27 is bonded to Si59, Si3, Si58 and Sn303; Si28 is bonded to Cl304, Si59, Si4 and Si60; Sn303 is bonded to Cl307, Cl306, Cl305 and Si27; Cl304 is bonded to Si28.", "eV": {"r²SCAN+rVV10": -3.02, "HSE06-D3(BJ)": -3.33, "rev-vdW-DF2": -3.08, "RPBE": -1.8}, "agreement": "The slab's 3 methods with dispersion agree on the sign, and span 0.31 eV, or 10% of r²SCAN+rVV10's value. RPBE, without dispersion, has the same sign as r²SCAN+rVV10."}], "states": {"about": "All of these are r²SCAN+rVV10's, unless a key names another method. An atom's number is its place in the cell, and a bonded neighbour is any atom within about 1.3 times the sum of the covalent radii, which at a saddle can be a mere contact. Energies count from the surface before the step, with any arriving gas far away. Stiff vibrations are the harmonic ones above 1300 cm⁻¹, of the atoms around the reacting bonds alone. Bader's charges are left out where their basins were doubtful, and on a slab with covalent bonds between like atoms, where their signs can mislead. Löwdin's are on another scale, and are too positive by the electrons that their orbitals miss, as their mean shows. Atoms' moments are Hirshfeld's. A slab's gap and edges are those of the whole thin slab at its k-points, surface states and underside included, so they aren't the material's own. Those points omit Γ, so they can overstate even the slab's gap, and serve only to compare states. Where a molecule has no bound empty level, its LUMO is a state of its box. The dipole is the whole cell's, and is positive where its positive end is on top.", "in_order": [{"state": "the surface before the step", "is": "a minimum", "stiff_vibrations_per_cm": [2158, 2165], "bonded_neighbours_Å": {"Si27": "Si59 2.32, Si3 2.34, Si58 2.35", "Si28": "Si59 2.32, Si4 2.34, Si60 2.35"}, "loewdin_charges_e": {"Si27": 0.01, "Si28": 0.01, "mean of all atoms": 0.04}, "moments_muB": {"cell": -2.0, "Si27": -0.59, "Si28": -0.59}, "gap_eV": {"r²SCAN+rVV10": 1.11, "HSE06-D3(BJ)": 1.45}, "band_edges_from_the_vacuum_eV": {"r²SCAN+rVV10": {"highest_filled": -5.06, "lowest_empty": -3.95}, "HSE06-D3(BJ)": {"highest_filled": -5.25, "lowest_empty": -3.8}}, "dipole_e_Å": 0.43}, {"state": "the arriving gas", "is": "a molecule of SnCl₄", "lengths_Å": {"Sn303–Cl304": 2.29}, "bonded_neighbours_Å": {"Sn303": "Cl304 2.29, Cl307 2.30, Cl305 2.30, Cl306 2.30", "Cl304": "Sn303 2.29"}, "loewdin_charges_e": {"Sn303": 1.33, "Cl304": -0.27, "mean of all atoms": 0.05}, "homo_lumo_gap_eV": {"r²SCAN+rVV10": 4.75, "HSE06-D3(BJ)": 5.72}}, {"state": "the path's start", "is": "a minimum", "energy_eV": -3.27, "lengths_Å": {"Sn303–Si28": 4.21, "Cl304–Si27": 2.09, "Sn303–Cl304": 4.72}, "stiff_vibrations_per_cm": [2166, 2176], "bonded_neighbours_Å": {"Si27": "Cl304 2.09, Si59 2.35, Si3 2.35, Si58 2.36", "Si28": "Cl305 2.14, Si59 2.34, Si4 2.35, Si60 2.36", "Sn303": "Cl307 2.39, Cl306 2.41, Cl305 2.84", "Cl304": "Si27 2.09"}, "loewdin_charges_e": {"Si27": 0.36, "Si28": 0.32, "Sn303": 0.71, "Cl304": -0.24, "mean of all atoms": 0.04}, "gap_eV": {"r²SCAN+rVV10": 1.95, "HSE06-D3(BJ)": 2.4}, "dipole_e_Å": 0.02, "other_bonds_since_the_reactants": "Si28–Cl305 formed, and Sn303–Cl305 parted"}, {"state": "the path's end", "is": "no minimum, but the point to which the atoms were dragged", "energy_eV": -2.84, "lengths_Å": {"Sn303–Si28": 3.2, "Cl304–Si27": 2.09, "Sn303–Cl304": 3.95}, "other_bonds_since_the_reactants": "Si28–Cl305 formed"}]}, "structures": {"about": "Positions in Å of the reacting groups and the atoms that hold them, with the vacuum along +z. The slab is periodic in its plane, so two bonded atoms may be printed a cell apart. The minima and saddles are r²SCAN+rVV10's.", "the path's start": "Si3 8.39 15.47 14.99; Si4 10.80 15.48 15.00; Si27 7.74 13.59 13.76; Si28 11.46 13.63 13.71; Si58 5.75 13.49 12.49; Si59 9.59 13.39 12.32; Si60 13.48 13.49 12.50; Sn303 11.58 12.43 17.75; Cl304 7.68 12.01 15.13; Cl305 11.43 11.89 14.97; Cl306 13.69 13.49 17.29; Cl307 12.41 10.19 17.93"}, "notes_on_the_results": {"doubts": ["The path's start is a minimum at -3.27 eV in r²SCAN+rVV10, in which Sn303–Cl304 parted already. No saddle was located for that, and the path covers only the way on from there.", "By the path's start, Si28–Cl305 formed, and Sn303–Cl305 parted too. The equation doesn't show that, and the energies include it.", "One of the potential's lowest adsorbed complexes reacted as DFT relaxed it, by this step or another, so there may be a way with no barrier, or a deeper well before the saddle.", "The total spin changes between the reactants apart and the path's start. The crossing between the spin states wasn't calculated, and may lie higher or slow the step."]}, "run_times": ["relaxations with the learned potential PET-MAD and D3(BJ) (302 atoms): 51 s on 8 vCPUs (AMD EPYC).", "r²SCAN+rVV10 relaxation in our DFT code, with the learned potential PET-MAD choosing the steps, 2 runs (302 atoms): 612 to 679 s each on 16 vCPUs (AMD EPYC).", "a run of our DFT code that needed more memory, 3 runs (302 to 307 atoms): 188 to 307 s each on 16 vCPUs (AMD EPYC, Intel Xeon).", "r²SCAN+rVV10 single point in our DFT code, with a search for lower electronic states, 8 runs (302 to 307 atoms): 326 to 617 s each on 32 vCPUs (AMD EPYC, Intel Xeon).", "r²SCAN+rVV10 single point in our DFT code, with a search for lower electronic states (302 atoms): 1,069 s on 16 vCPUs (AMD EPYC).", "search for the step's paths with the learned potential PET-MAD and D3(BJ) (307 atoms): 7,261 s on 16 vCPUs (Intel Xeon).", "r²SCAN+rVV10 relaxation in our DFT code, with the learned potential PET-MAD choosing the steps, 5 runs (302 to 307 atoms): 703 to 2,310 s each on 32 vCPUs (AMD EPYC, Intel Xeon).", "r²SCAN+rVV10 relaxation of a molecule in our DFT code, with the learned potential PET-MAD choosing the steps (5 atoms): 12 s on 8 vCPUs (AMD EPYC).", "r²SCAN+rVV10 single point of a molecule in our DFT code, with a search for lower electronic states (5 atoms): 16 s on 8 vCPUs (AMD EPYC).", "a run of our DFT code that needed more memory, 2 runs (307 atoms): 567 to 1,215 s each on 32 vCPUs (AMD EPYC, Intel Xeon).", "r²SCAN+rVV10 search for saddles and their ends in our DFT code, with the learned potential PET-MAD choosing the steps (307 atoms): 1,785 s on 60 vCPUs (Intel Xeon).", "rev-vdW-DF2 single point of a molecule in our DFT code, with a search for lower electronic states (5 atoms): 15 s on 8 vCPUs (AMD EPYC).", "RPBE single point of a molecule in our DFT code, with a search for lower electronic states (5 atoms): 8 s on 8 vCPUs (AMD EPYC).", "HSE06-D3(BJ) single point of a molecule in our DFT code, with a search for lower electronic states (5 atoms): 21 s on 8 vCPUs (AMD EPYC).", "rev-vdW-DF2 single point in our DFT code, with a search for lower electronic states, 3 runs (302 to 307 atoms): 180 to 526 s each on 32 vCPUs (AMD EPYC).", "RPBE single point in our DFT code, with a search for lower electronic states (302 atoms): 393 s on 32 vCPUs (Intel Xeon).", "HSE06-D3(BJ) single point in our DFT code, with a search for lower electronic states, 2 runs (302 to 307 atoms): 43 to 56 s each on one H200.", "RPBE single point in our DFT code, with a search for lower electronic states, 2 runs (307 atoms): 336 to 641 s each on 16 vCPUs (AMD EPYC, Intel Xeon).", "r²SCAN+rVV10 force constants by finite differences in our DFT code (5 atoms): 138 s on 8 vCPUs (AMD EPYC).", "r²SCAN+rVV10 force constants by finite differences in our DFT code (307 atoms): 4,689 s on 16 vCPUs (AMD EPYC).", "r²SCAN+rVV10 force constants by finite differences in our DFT code (302 atoms): 2,701 s on 32 vCPUs (AMD EPYC).", "search for the lowest product with the learned potential PET-MAD and D3(BJ) (307 atoms): 631 s on 16 vCPUs (AMD EPYC).", "HSE06-D3(BJ) single point in our DFT code, with a search for lower electronic states (307 atoms): 2,712 s on 32 vCPUs (Intel Xeon).", "a run of our DFT code that needed more memory (307 atoms): 3,137 s on 60 vCPUs (Intel Xeon).", "ωB97M-V single point in our DFT code, with a search for lower electronic states (307 atoms): 7,935 s on 32 vCPUs (Intel Xeon)."]}